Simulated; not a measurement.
{"formula": "TlPbInBr6", "space_group": "P-31c", "property": "Bader charges", "method": {"name": "r²SCAN+rVV10, with Bader's analysis of the density", "program": "our DFT code", "known_error": "In our tests on over 100 crystals, our DFT code's and VASP's mean charges of an element differed by 0.01 e in the median, and by about 0.3 e at most, in perchlorates, where our DFT code's match a calculation with all the electrons."}, "notes": ["A Bader charge is not an oxidation state: in a salt it's usually smaller, and in an alloy it also counts how the atoms share the space.", "Our own script averages the atoms' charges, and gives any maximum of the density on a bond between two like atoms of a non-metal or metalloid to those atoms.", "The values leave out spin–orbit coupling.", "The remaining notes are on the crystal's structure and ground state.", "Without spin–orbit coupling, the gap in r²SCAN+rVV10 of a halide of Tl or Pb is typically about 10% too narrow."], "values": {"mean_charges_e": {"Tl": 0.72, "Pb": 1.21, "In": 1.54, "Br": -0.58}, "mean_basin_volumes_Å3": {"Tl": 32.9, "Pb": 25.8, "In": 15.3, "Br": 40.1}}, "structure": {"cell": {"a": 7.454, "c": 13.382}, "sites": [["Tl", "2b", 0, 0, 0], ["Pb", "2c", "1/3", "2/3", 0.25], ["In", "2d", "2/3", "1/3", 0.25], ["Br", "12i", 0.034, 0.3841, 0.6307]], "relaxed_in": "r²SCAN+rVV10", "starting_structure": "a calculated one from the Alexandria database"}, "ground_state": {"method": "r²SCAN+rVV10", "program": "our DFT code", "energy_above_hull_meV_per_atom": 47, "magnetic_order": "none"}, "notes_on_the_results": {"notes": ["The basins leave out 2% of the cell, where the density is under 0.001 electrons per bohr³."]}, "run_times": {"this_property": ["Our DFT code, r²SCAN+rVV10 single point with Bader charges (18 atoms, 75 k-points): 13 s on 16 vCPUs (Intel Xeon)."]}}